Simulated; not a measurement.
{"title": "Dissociative adsorption, on bare β-Si₃N₄(0001): ZrCl₄ dissociates at its bond to Cl", "sort": "dissociative adsorption", "process": "Steps of this sort occur in chemical vapour and atomic layer deposition. These molecules and this surface are one of many combinations that were calculated for comparison, and need not be a working process.", "equation": "ZrCl₄ → ZrCl₃* + Cl*", "notation": "A star marks what is bound to the surface.", "surface": "bare β-Si₃N₄(0001)", "molecules": ["ZrCl₄, zirconium tetrachloride"], "series": [{"series": "on several surfaces: ZrCl₄ dissociates at its bond to Cl", "what_changes": "the surface", "here": "bare β-Si₃N₄(0001)"}, {"series": "on bare β-Si₃N₄(0001): MCl₄ dissociates at its bond to Cl", "what_changes": "the central atom M", "here": "Zr"}, {"series": "on bare β-Si₃N₄(0001): ZrL₄ dissociates at its bond to L", "what_changes": "the ligand L", "here": "Cl"}], "method": {"slab": "The slab was cut from the bulk crystal, with five atomic planes. Its lowest layers are held at the bulk's places, and their cut bonds are capped with H. Its top was annealed with the learned potential PET-MAD-S 1.6, and r²SCAN+rVV10 then chose among several forms. The cell has r²SCAN+rVV10's own lattice constants. This is the cleaved face, whose threefold Si and twofold N atoms have states in the gap. The crystal's own narrow channels run straight through the slab, to its held back. For this record DFT relaxed all but the 60 held atoms of the slab's 123 (Si₄₅N₆₀H₁₈), in a periodic cell of 13.16 by 13.16 Å at 120° (1.50 nm²) that is 25 Å high. Any DFT that went into making the slab beforehand, as for its lattice constants, was done in our DFT code, another plane-wave PAW code.", "dft": "Plane-wave PAW DFT in VASP 6.6.1, with a cutoff of 500 eV, the Γ point alone, Gaussian smearing of 0.01 eV and a dipole correction. Each gas is one molecule in a box, at the same cutoff. The PAW datasets are VASP's Cl_h, H_GW, N_GW_new, Si and Zr_sv_GW, whose projectors are applied in real space on slabs. Structures were converged on r²SCAN+rVV10's own forces, to 0.03 eV/Å unless a doubt says otherwise, by our optimiser, in which a learned potential only chooses the next point. Each energy is then a single point from a fresh start, with its total moment held at a whole number. Where a closed shell on a slab had orbitals that polarise easily, or a narrow gap, a start with opposed moments was tried too, and a triplet if that won, if the gap was narrow or, in r²SCAN+rVV10, if one atom had filled and empty levels close together. A molecule with a small gap was tried at other total moments. Other methods began from r²SCAN+rVV10's moments, and on a slab kept an open shell's total. The lowest state is given, and that search can miss a lower one. The values in HSE06-D3(BJ), rev-vdW-DF2 and RPBE are such single points on r²SCAN+rVV10's structures, and not those methods' own minima or saddles. RPBE has no dispersion term, so can put a state that dispersion binds, as it does a large adsorbed molecule, far too high. Short launches in RPBE start each run, seed its spins, and print the charges of r²SCAN+rVV10's orbitals, which they then hold still. Their energies and forces, of which VASP can warn, aren't used.", "search": "Paths were searched with the potential PET-MAD (PET-MAD-S 1.6, learned from r²SCAN without spin), with D3(BJ) added. From 12 choices of reacting atoms it relaxed 215 poses with the bonds half made, tried to climb from 32 of them to saddles, and drove the bonds from 20 other starts, and found 32 paths, repeats included. The choices were of these sorts: with the molecule's Zr brought to an N atom bonded to two Si, and its Cl to a Si atom bonded to three N, across the bond between those; with the molecule's Zr brought to an N atom bonded to two Si, and its Cl to a Si atom bonded to three N; with the molecule's Zr brought to an N atom bonded to three Si, and its Cl to a Si atom bonded to three N, across the bond between those; with the molecule's Zr brought to an N atom bonded to three Si, and its Cl to a Si atom bonded to three N. A second learned potential made 138 further searches for saddles and relaxed 200 poses of the adsorbed gas. 7 of the lowest paths were then tried in DFT. The record gives one that runs downhill from the gas if there is one, and otherwise the lowest, preferring those without side reactions. Each saddle has a negative curvature in DFT, and was followed down on both sides. A lower path, or another reaction altogether, may exist. Any barrier between the gas and the path's start wasn't searched for in DFT.", "zero_point_terms": "They are harmonic, from the vibrations of 10 atoms at and around the reacting bonds, with all the others held. Each is for r²SCAN+rVV10's own states, and needn't suit a method whose value is between others. DFT's are from central differences of 0.03 Å, which soften the turning of an X–H, so that a free H₂'s or HF's reads up to about 200i cm⁻¹. "}, "known_errors": ["This sort of step missed our check against measurements. Against 2 measured activation energies of water's and methanol's sticking on Si(001), with zero-point terms added, r²SCAN+rVV10 was off by 0.45 eV on average (123% of their mean size), and too low in each. On the same structures the error was 0.27 eV (74%) in HSE06-D3(BJ), 0.33 eV (92%) in rev-vdW-DF2, 0.15 eV (40%) in RPBE. An apparent activation energy of sticking is only a rough measure of the saddle's energy from the gas. No precursor was checked. These checks, and any counts of repeated searches, are from calculations in our DFT code, another code. On our DFT code's structures for 81 cases, VASP's barriers and energies differed from that code's by a mean 0.016 eV in r²SCAN+rVV10 (1.4% of their mean size), by 0.009 eV or less in HSE06-D3(BJ) and RPBE (under 1%), and by 0.031 eV in rev-vdW-DF2 (3%). In the 38 quickest of 64 cases that were repeated whole, r²SCAN+rVV10's values differed by a median 0.013 eV (1%). But three of those searches ended with another path or site, and had values up to fourfold, or 1.5 eV, apart.", "In 97 random steps of this kind, searched with one potential, a second search with twice the tries found a path more than 0.1 eV lower, or one with no barrier, in 16, where barriers averaged 0.9 eV. Three slower ones hadn't ended, and neither search can find a mechanism that wasn't among its routes.", "In our DFT code, a finer k-mesh moved barriers and reaction energies by under 0.01 eV on average (under 1%), and by 0.17 eV at most.", "Energies are electronic ones, extrapolated to no smearing, with no zero-point, thermal or entropy terms and no spin–orbit coupling. They hold for this slab and coverage, and the slab's size wasn't varied for this case."], "doubts": ["Some of these results are doubtful; see the notes after them."], "reacting_bonds": {"site_and_mechanism": "with the molecule's Zr brought to an N atom bonded to two Si, and its Cl to a Si atom bonded to three N, across the bond between those", "bonds_to_form": ["Zr124–N101", "Cl125–Si89"], "bonds_to_break": ["Zr124–Cl125"], "bonds_free_to_break_or_stay": ["N101–Si89"]}, "outcome": "One saddle was found on the path.", "values": [{"quantity": "barrier", "definition": "The energy of the saddle less that of the adsorbed complex. The path itself starts 0.47 eV above the latter, and no barrier between those two was calculated.", "eV": {"r²SCAN+rVV10": 2.2, "HSE06-D3(BJ)": 2.37, "rev-vdW-DF2": 1.86, "RPBE": 2.05}, "agreement": "The slab's 3 methods with dispersion span 0.51 eV, or 23% of r²SCAN+rVV10's value.", "zero_point_term_to_add_eV": {"r²SCAN+rVV10": -0.05}}, {"quantity": "saddle's energy from the gas", "definition": "The energy of the saddle less that of the reactants apart. It's negative where the saddle lies below the gas's level.", "eV": {"r²SCAN+rVV10": -3.76, "HSE06-D3(BJ)": -4.12, "rev-vdW-DF2": -3.65, "RPBE": -1.39}, "agreement": "The slab's 3 methods with dispersion agree on the sign, and span 0.47 eV, or 13% of r²SCAN+rVV10's value. RPBE, without dispersion, has the same sign as r²SCAN+rVV10.", "zero_point_term_to_add_eV": {"r²SCAN+rVV10": 0.03}}, {"quantity": "reverse barrier, with further reactions", "definition": "The energy of the saddle less that of the path's end. It isn't that of the equation as written, since other bonds have changed too (in the path's end, Si65–Zr124, Si68–Zr124, N74–Zr124, Si88–Cl126, N98–Zr124 and N104–Zr124 formed, and Zr124–Cl126 parted).", "eV": {"r²SCAN+rVV10": 2.2, "HSE06-D3(BJ)": 2.26, "rev-vdW-DF2": 1.93, "RPBE": 2.19}, "agreement": "The slab's 3 methods with dispersion span 0.33 eV, or 15% of r²SCAN+rVV10's value.", "zero_point_term_to_add_eV": {"r²SCAN+rVV10": -0.02}}, {"quantity": "adsorption energy", "definition": "The energy of the adsorbed complex less that of the reactants apart. It's negative where the gas binds, before it reacts. Places near the reacting sites were searched, and DFT also began from the lowest pose of a separate search over the whole face.", "eV": {"r²SCAN+rVV10": -5.96, "HSE06-D3(BJ)": -6.5, "rev-vdW-DF2": -5.51, "RPBE": -3.44}, "agreement": "The slab's 3 methods with dispersion agree on the sign, and span 0.99 eV, or 17% of r²SCAN+rVV10's value. RPBE, without dispersion, has the same sign as r²SCAN+rVV10.", "zero_point_term_to_add_eV": {"r²SCAN+rVV10": 0.08}}, {"quantity": "reaction energy, with further reactions", "definition": "The energy of the path's end less that of the reactants apart. It's negative where the step releases energy. The product is the minimum in which this path ends, and may not be the lowest. It isn't that of the equation as written, since other bonds have changed too (in the path's end, Si65–Zr124, Si68–Zr124, N74–Zr124, Si88–Cl126, N98–Zr124 and N104–Zr124 formed, and Zr124–Cl126 parted).", "eV": {"r²SCAN+rVV10": -5.95, "HSE06-D3(BJ)": -6.39, "rev-vdW-DF2": -5.58, "RPBE": -3.58}, "agreement": "The slab's 3 methods with dispersion agree on the sign, and span 0.81 eV, or 14% of r²SCAN+rVV10's value. RPBE, without dispersion, has the same sign as r²SCAN+rVV10.", "zero_point_term_to_add_eV": {"r²SCAN+rVV10": 0.05}}, {"quantity": "reaction energy to the lowest product found", "definition": "The same equation's energy, to the lowest product of a separate search over sites and conformers, which a learned potential proposed and DFT relaxed. No path to that product was calculated. This case's series take this value. Its route or site, before it relaxed: with the molecule's Zr brought to an N atom bonded to two Si, and its Cl to a Si atom bonded to three N. In it Si86 is bonded to N97, N80, N95 and Cl126; N101 is bonded to Si89, Si65 and Zr124; Cl126 is bonded to Si86.", "eV": {"r²SCAN+rVV10": -6.31, "HSE06-D3(BJ)": -6.91, "rev-vdW-DF2": -5.85, "RPBE": -3.7}, "agreement": "The slab's 3 methods with dispersion agree on the sign, and span 1.06 eV, or 17% of r²SCAN+rVV10's value. RPBE, without dispersion, has the same sign as r²SCAN+rVV10."}], "rate_constants": {"about": "log₁₀ of rates in s⁻¹ over one saddle at one site, by harmonic transition-state theory. Each takes its method's energies, and r²SCAN+rVV10's quantum vibrations of the atoms that the zero-point terms cover, with those under 50 cm⁻¹ raised to that. The spread is that of the methods with dispersion. It isn't the whole error, since tunnelling, other paths, anharmonic motion and the other atoms' entropy are left out. None is given where a barrier is too low for the theory, or from a molecule that the method binds by under 3kT. They haven't been checked against measurements, and aren't rates of growth or etching.", "tables": [{"of": "From the adsorbed complex over the saddle. The molecule can desorb instead, so this doesn't rank gases by how readily they react. ", "rates": [{"celsius": 100, "log10_per_second": {"r²SCAN+rVV10": -16.0, "HSE06-D3(BJ)": -18.3, "rev-vdW-DF2": -11.4, "RPBE": -14.0}, "spread_in_decades": 6.9}, {"celsius": 200, "log10_per_second": {"r²SCAN+rVV10": -9.8, "HSE06-D3(BJ)": -11.6, "rev-vdW-DF2": -6.2, "RPBE": -8.2}, "spread_in_decades": 5.4}, {"celsius": 300, "log10_per_second": {"r²SCAN+rVV10": -5.7, "HSE06-D3(BJ)": -7.2, "rev-vdW-DF2": -2.7, "RPBE": -4.4}, "spread_in_decades": 4.5}, {"celsius": 400, "log10_per_second": {"r²SCAN+rVV10": -2.9, "HSE06-D3(BJ)": -4.1, "rev-vdW-DF2": -0.3, "RPBE": -1.7}, "spread_in_decades": 3.8}]}]}, "notes": ["HSE06-D3(BJ)'s exact exchange is on VASP's coarser grid (PRECFOCK = Fast). "], "states": {"about": "All of these are r²SCAN+rVV10's, unless a key names another method. An atom's number is its place in the cell, and a bonded neighbour is any atom within about 1.3 times the sum of the covalent radii, which at a saddle can be a mere contact. Energies count from the surface before the step, with any arriving gas far away. An imaginary wavenumber is from DFT's curvature along a direction that the optimiser's model gave, so its size is roughly a lower limit. A slab's gap and edges are those of the whole thin slab at its k-points, surface states and underside included, so they aren't the material's own. Where a molecule has no bound empty level, its LUMO is a state of its box. The dipole is the whole cell's, and is positive where its positive end is on top. Bader's charges are from VASP's smooth valence density, in basins that critic2 found, and in tests lay up to 0.23 e from those of our DFT code (about 6% of Si's, and 10% of H's). ", "in_order": [{"state": "the surface before the step", "is": "a minimum", "lengths_Å": {"N101–Si89": 1.6}, "bonded_neighbours_Å": {"Si89": "N101 1.60, N83 1.70, N95 1.74", "N101": "Si89 1.60, Si65 1.68"}, "bader_charges_e": {"Si89": 2.91, "N101": -2.15}, "gap_eV": {"r²SCAN+rVV10": 2.87, "HSE06-D3(BJ)": 3.77}, "band_edges_from_the_vacuum_eV": {"r²SCAN+rVV10": {"highest_filled": -6.21, "lowest_empty": -3.34}, "HSE06-D3(BJ)": {"highest_filled": -6.76, "lowest_empty": -2.99}}, "dipole_e_Å": -1.16}, {"state": "the arriving gas", "is": "a molecule of ZrCl₄", "lengths_Å": {"Zr124–Cl125": 2.32}, "bonded_neighbours_Å": {"Zr124": "Cl127 2.32, Cl126 2.32, Cl125 2.32, Cl128 2.32", "Cl125": "Zr124 2.32"}, "bader_charges_e": {"Zr124": 2.34, "Cl125": -0.58}, "homo_lumo_gap_eV": {"r²SCAN+rVV10": 5.3, "HSE06-D3(BJ)": 6.2}}, {"state": "the adsorbed complex", "is": "a minimum off the path, the lowest that was found with the gas whole, which may lie at another site", "energy_eV": -5.96, "lengths_Å": {"Zr124–Cl125": 2.73, "Cl126–Si85": 2.08, "Cl127–Si89": 2.08}, "bonded_neighbours_Å": {"Si85": "N99 1.69, N79 1.73, N94 1.76, Cl126 2.08", "Si89": "N101 1.69, N83 1.73, N95 1.75, Cl127 2.08", "Zr124": "N101 2.24, N103 2.24, N99 2.25, Cl128 2.39, Cl125 2.73, Cl127 2.73, Cl126 2.73", "Cl125": "Si93 2.08, Zr124 2.73", "Cl126": "Si85 2.08, Zr124 2.73", "Cl127": "Si89 2.08, Zr124 2.73"}, "bader_charges_e": {"Si85": 3.03, "Si89": 3.03, "Zr124": 2.42, "Cl125": -0.73, "Cl126": -0.73, "Cl127": -0.73, "sum over the atoms from the gas": -0.37}, "gap_eV": {"r²SCAN+rVV10": 2.67, "HSE06-D3(BJ)": 3.59}, "dipole_e_Å": -1.25, "other_bonds_since_the_reactants": "Si85–Cl126, Si89–Cl127, Si93–Cl125, N99–Zr124 and N103–Zr124 formed"}, {"state": "the path's start", "is": "a minimum", "energy_eV": -5.49, "lengths_Å": {"Zr124–N101": 2.42, "Cl125–Si89": 4.17, "Zr124–Cl125": 2.79, "N101–Si89": 1.65}, "other_bonds_since_the_reactants": "N74–Zr124, Si86–Cl128, Si88–Cl126, Si93–Cl125, N98–Zr124 and N104–Zr124 formed, and Zr124–Cl128 parted"}, {"state": "the saddle", "is": "a saddle", "energy_eV": -3.76, "lengths_Å": {"Zr124–N101": 2.2, "Cl125–Si89": 2.65, "Zr124–Cl125": 4.03, "N101–Si89": 1.69}, "angles_deg": {"Cl125–Zr124–N101": 41, "Si89–N101–Zr124": 152, "Zr124–Cl125–Si89": 65, "N101–Si89–Cl125": 75}, "bonded_neighbours_Å": {"Si89": "N101 1.69, N83 1.74, N95 1.74, Cl125 2.65", "N101": "Si89 1.69, Si65 1.70, Zr124 2.20", "Zr124": "N101 2.20, N104 2.29, N74 2.32, N98 2.40, Cl127 2.36, Cl128 2.71, Cl126 2.78, Si68 2.90, Si65 2.95", "Cl125": "Si93 2.48, Si89 2.65"}, "bader_charges_e": {"Si89": 2.84, "N101": -2.11, "Zr124": 2.44, "Cl125": -0.63, "sum over the atoms from the gas": -0.26}, "gap_eV": {"r²SCAN+rVV10": 1.66, "HSE06-D3(BJ)": 2.51}, "dipole_e_Å": -1.31, "other_bonds_since_the_reactants": "N74–Zr124, Si86–Cl128, Si88–Cl126, Si93–Cl125, N98–Zr124 and N104–Zr124 formed"}, {"state": "the path's end", "is": "a minimum", "energy_eV": -5.95, "lengths_Å": {"Zr124–N101": 2.2, "Cl125–Si89": 2.02, "Zr124–Cl125": 4.59, "N101–Si89": 1.74}, "bonded_neighbours_Å": {"Si89": "N101 1.74, N95 1.77, N83 1.78, Cl125 2.02", "N101": "Si65 1.70, Si89 1.74, Zr124 2.20", "Zr124": "N101 2.20, N74 2.28, N104 2.36, N98 2.53, Cl127 2.37, Cl128 2.62, Cl126 2.88, Si65 2.90, Si68 2.92", "Cl125": "Si89 2.02"}, "bader_charges_e": {"Si89": 3.03, "N101": -2.1, "Zr124": 2.44, "Cl125": -0.74, "sum over the atoms from the gas": -0.37}, "gap_eV": {"r²SCAN+rVV10": 1.74, "HSE06-D3(BJ)": 2.65}, "dipole_e_Å": -1.33, "other_bonds_since_the_reactants": "N74–Zr124, Si86–Cl128, Si88–Cl126, N98–Zr124 and N104–Zr124 formed, and Zr124–Cl126 parted"}]}, "structures": {"about": "Positions in Å of the reacting groups and the atoms that hold them, with the vacuum along +z. The slab is periodic in its plane, so two bonded atoms may be printed a cell apart. The minima and saddles are r²SCAN+rVV10's.", "the path's start": "Si65 5.13 9.20 11.54; Si68 2.63 7.44 11.53; N74 4.39 7.60 11.63; N83 4.39 12.33 11.60; Si86 1.30 9.79 13.02; Si88 4.04 3.82 13.02; Si89 3.78 11.29 12.80; Si93 7.83 9.18 13.02; N95 2.14 11.37 13.22; N98 6.25 6.43 13.01; N101 4.46 9.79 13.01; N104 2.45 6.56 13.01; Zr124 4.39 7.59 14.01; Cl125 6.66 9.01 14.78; Cl126 4.48 4.92 14.78; Cl127 4.38 7.59 16.39; Cl128 2.03 8.86 14.78", "the saddle": "Si65 5.07 9.12 11.48; Si68 2.59 7.41 11.48; N74 4.36 7.52 11.53; N83 4.49 12.26 11.65; Si86 1.40 9.80 13.02; Si88 4.04 3.83 13.04; Si89 4.03 11.22 12.96; Si93 7.79 9.35 12.96; N95 2.32 11.33 13.25; N98 6.20 6.46 12.98; N101 4.35 9.57 12.95; N104 2.40 6.55 12.96; Zr124 4.26 7.56 13.85; Cl125 6.37 10.98 14.18; Cl126 4.42 4.96 14.81; Cl127 5.38 8.03 15.87; Cl128 2.06 8.80 14.83", "the path's end": "Si65 5.11 9.21 11.52; Si68 2.62 7.43 11.50; N74 4.39 7.59 11.61; N83 4.45 12.29 11.66; Si86 1.35 9.82 12.99; Si88 4.05 3.86 13.05; Si89 3.97 11.39 13.12; Si93 7.96 9.13 12.80; N95 2.20 11.33 13.17; N98 6.27 6.46 12.98; N101 4.52 9.74 13.02; N104 2.41 6.59 12.98; Zr124 4.28 7.73 13.87; Cl125 4.62 12.21 14.85; Cl126 4.47 5.02 14.80; Cl127 5.65 8.19 15.75; Cl128 2.13 8.87 14.84"}, "notes_on_the_results": {"doubts": ["The path's start lies 0.47 eV above the adsorbed complex. No path up to it was converged, so a higher saddle may lie there. Or a much easier way may start from that complex.", "By the path's start, N74–Zr124, Si86–Cl128, N98–Zr124 and N104–Zr124 formed, and Zr124–Cl128 parted too. The equation doesn't show that, and the energies include it.", "By the path's end, Si65–Zr124, Si68–Zr124 and Si88–Cl126 formed, and Zr124–Cl126 parted too. The equation doesn't show that, and the energies include it."]}, "run_times": ["search for the step's paths with the learned potential PET-MAD and D3(BJ) (128 atoms): 6,044 s on 16 vCPUs (AMD EPYC).", "first guesses at the step's saddles with the learned potential PET-MAD and D3(BJ) (128 atoms): 788 s on 16 vCPUs (AMD EPYC).", "searches for saddles and their ends with a learned potential, and not DFT, 3 runs (128 atoms): 12 to 100 s each on one shared H100.", "turning groups about their bonds, with no energies: 3 s on 4 vCPUs (Intel Xeon).", "relaxations with a learned potential, and not DFT, 2 runs (128 atoms): 27 to 60 s each on one shared H100.", "checks of the proposed structures with the learned potential PET-MAD and D3(BJ), 2 runs (128 atoms): 20 to 620 s each on 8 vCPUs (AMD EPYC, Intel Xeon).", "r²SCAN+rVV10 relaxation in VASP, with the learned potential PET-MAD choosing the steps, 7 runs (123 to 128 atoms): 321 to 455 s each on 32 vCPUs (AMD EPYC, Intel Xeon).", "r²SCAN+rVV10 single point in VASP, after a rough start in RPBE, 10 runs (123 to 128 atoms): 272 to 730 s each on 32 vCPUs (AMD EPYC, Intel Xeon).", "r²SCAN+rVV10 relaxation of a molecule in VASP, with the learned potential PET-MAD choosing the steps (5 atoms): 318 s on 8 vCPUs (Intel Xeon).", "r²SCAN+rVV10 single point of a molecule in VASP, after a rough start in RPBE (5 atoms): 165 s on 8 vCPUs (AMD EPYC).", "r²SCAN+rVV10 search for saddles and their ends in VASP, with the learned potential PET-MAD choosing the steps (128 atoms): 6,915 s on 32 vCPUs (Intel Xeon).", "search for the lowest product with the learned potential PET-MAD and D3(BJ) (128 atoms): 595 s on 16 vCPUs (AMD EPYC).", "rev-vdW-DF2 single point in VASP, after a rough start in RPBE, 5 runs (123 to 128 atoms): 155 to 648 s each on 16 vCPUs (AMD EPYC, Intel Xeon).", "RPBE single point in VASP, after a rough start in RPBE, 5 runs (123 to 128 atoms): 122 to 445 s each on 16 vCPUs (AMD EPYC, Intel Xeon).", "HSE06-D3(BJ) single point in VASP, after a rough start in RPBE, 5 runs (123 to 128 atoms): 467 to 1,846 s each on 32 vCPUs (AMD EPYC).", "rev-vdW-DF2 single point of a molecule in VASP, after a rough start in RPBE (5 atoms): 103 s on 8 vCPUs (AMD EPYC).", "RPBE single point of a molecule in VASP, after a rough start in RPBE (5 atoms): 34 s on 8 vCPUs (AMD EPYC).", "HSE06-D3(BJ) single point of a molecule in VASP, after a rough start in RPBE (5 atoms): 48 s on 8 vCPUs (AMD EPYC).", "r²SCAN+rVV10 force constants by finite differences in VASP, 4 runs (123 to 128 atoms): 3,611 to 4,834 s each on 32 vCPUs (AMD EPYC, Intel Xeon).", "r²SCAN+rVV10 force constants by finite differences in VASP (5 atoms): 1,954 s on 8 vCPUs (AMD EPYC)."]}